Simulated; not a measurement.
{"material": "amorphous Si₅₇B₄₃ oxide", "family": "silicate glasses and oxynitrides", "design": {"base": "Si", "second": "B", "second_percent": 43, "third": null, "third_percent": 0, "fourth": null, "fourth_percent": 0, "nitrogen": 0}, "nominal_atomic_percent": {"B": 15.44, "O": 64.09, "Si": 20.47}, "method": "One cell of this glass, which learned potentials quenched from the melt and DFT then relaxed. One cell's values scatter about the glass's. Springs kept the hot anions from pairing. So fast a quench leaves more disorder than a real glass has, and the composition may really crystallise or unmix. VASP then calculated the cells in r²SCAN+rVV10 at one k-point, without spin. A cell counts as relaxed if no force is over 0.15 eV/Å. A learned potential proposes how the ions follow a strain or a field, and directions in which it slides are pinned. That can leave one cell's modulus a fifth too high. The moduli are Voigt's averages, an upper bound. Neighbours are counted within 1.32 times the cation's usual distance to its three nearest anions, and their means are over the cations. The mean bond length averages each kind of bond's median. The formation energy is from the elements' crystals and molecules, whose runs had their own cutoff and k-meshes, with no correction. The electrons' responses are plain r²SCAN's. The spectrum is of independent electrons on a finer mesh, with the empty bands raised by HSE06's shift. Tauc's line is fitted where α is 30,000 to 200,000 per cm, and no gap is given where it ends well below the cells' lowest transitions. The index is at 633 nm, from ε∞ in a finite field, with that spectrum's dispersion.", "check_against_measurements": {"summary": "Against measurements on dense films and bulk glasses of oxides and oxynitrides, this method's mean error, and its root-mean-square error in a change, were: density 1% low and 5% (45 cases); Young's modulus 18% low and 21% (29 cases); index 1% high and 3% (34 cases); dielectric constant κ 3% low and 37% (76 cases); Tauc gap 13% low and 23% (31 cases, and 1 with no value). Over amorphous materials of all sorts, they were 1% high and 2% for 50 bond lengths, and 1% high and 13% for 53 coordination numbers. No formation energy or thermal conductivity was compared.", "properties": {"density": {"bar": "met", "least_change_taken_as_resolved": "12%"}, "Young's modulus": {"bar": "missed, with an error in a change of 21% (23% among films), against a bar of 11% and 64% for predicting no change", "least_change_taken_as_resolved": "26%"}, "refractive index": {"bar": "missed, with an error in a change of 4.1% among films, against a bar of 3.5% and 19% for predicting no change", "least_change_taken_as_resolved": "7%"}, "dielectric constant κ": {"bar": "missed, with an error in a change of 37% (45% among films), against a bar of 15% and 90% for predicting no change", "least_change_taken_as_resolved": "57%"}, "Tauc gap": {"bar": "missed, with an error in a change of 23%, against a bar of 9% and 39% for predicting no change", "least_change_taken_as_resolved": "26%"}, "mean bond length": {"bar": "missed, with an error in a change of 2.7% among films, against a bar of 2% and 22% for predicting no change", "least_change_taken_as_resolved": "4%"}, "mean coordination number": {"bar": "missed, with an error in a change of 13% (15% among films), against a bar of 10% and 69% for predicting no change", "least_change_taken_as_resolved": "17%"}}}, "atoms_in_the_cell": {"B": 16, "O": 66, "Si": 21}, "density_g_per_cm3": 2.112, "youngs_modulus_gpa": 49.176, "mean_coordination": 3.568, "mean_bond_length_angstrom": 1.526, "formation_energy_ev_per_atom": -2.793, "static_dielectric_constant": 3.674, "refractive_index": 1.47, "tauc_gap_ev": 8.293, "bulk_modulus_gpa": 27.509, "shear_modulus_gpa": 20.455, "electronic_dielectric_constant": 2.138, "hse06_gap_between_levels_at_gamma_ev": 7.257, "failures": [], "structure_from_the_learned_potential": {"cubic_cell_side_angstrom": 11.283, "positions_angstrom": {"B": [[9.176, 7.999, 6.899], [0.881, 1.688, 9.783], [5.288, 4.478, 2.837], [2.925, 3.715, 3.38], [10.188, 2.578, 3.518], [7.238, 4.352, 8.875], [8.477, 0.235, 10.904], [10.884, 6.613, 3.804], [0.469, 11.022, 5.462], [10.583, 9.951, 7.41], [0.683, 10.378, 9.268], [7.318, 4.567, 1.237], [4.801, 0.966, 3.171], [4.966, 4.704, 10.176], [8.873, 4.757, 0.297], [9.259, 0.772, 2.079]], "O": [[1.979, 7.974, 0.189], [0.668, 9.178, 2.196], [8.542, 3.885, 1.363], [5.009, 10.609, 0.367], [2.114, 7.03, 8.92], [9.482, 2.408, 4.695], [3.204, 4.709, 8.054], [9.488, 1.879, 7.338], [6.077, 0.94, 2.639], [5.564, 5.471, 3.733], [9.952, 4.852, 10.808], [0.697, 4.108, 0.958], [4.847, 6.02, 10.539], [11.201, 2.543, 10.256], [1.078, 4.85, 9.752], [7.855, 7.719, 6.791], [10.464, 7.912, 3.933], [6.505, 10.582, 4.644], [2.414, 10.458, 0.747], [5.193, 3.03, 7.096], [10.154, 1.716, 2.474], [8.537, 0.108, 3.032], [4.627, 1.521, 9.108], [10.853, 9.749, 8.725], [10.092, 7.006, 7.102], [7.504, 10.557, 10.91], [3.968, 3.817, 10.474], [0.561, 0.381, 9.663], [7.487, 5.362, 8.002], [4.034, 9.804, 4.948], [9.807, 4.376, 6.58], [3.5, 1.499, 0.169], [0.886, 5.447, 7.202], [3.236, 8.692, 2.543], [6.755, 9.715, 2.098], [0.382, 2.661, 6.029], [8.802, 0.878, 9.74], [5.75, 6.351, 6.263], [1.554, 0.52, 5.182], [1.817, 9.651, 9.419], [0.111, 10.855, 6.76], [4.039, 8.446, 9.902], [2.813, 2.497, 6.586], [4.638, 1.104, 4.523], [1.657, 8.654, 4.596], [9.576, 9.294, 6.783], [8.188, 3.385, 9.067], [3.833, 4.734, 5.544], [6.085, 7.457, 8.677], [11.082, 5.867, 4.909], [2.102, 2.2, 9.422], [2.163, 4.768, 2.956], [3.743, 0.527, 2.466], [5.017, 0.198, 6.843], [11.038, 3.634, 3.409], [11.199, 6.097, 2.576], [7.675, 5.49, 0.236], [9.185, 0.554, 0.74], [7.01, 1.341, 7.906], [11.067, 10.429, 4.434], [6.231, 8.272, 11.221], [2.323, 2.698, 4.048], [6.132, 4.287, 1.778], [4.236, 3.613, 2.968], [3.855, 7.228, 4.664], [6.064, 4.197, 9.55]], "Si": [[4.763, 5.975, 5.06], [5.055, 11.018, 5.299], [5.338, 7.512, 10.101], [1.834, 5.499, 8.498], [3.764, 3.766, 6.839], [5.435, 1.518, 7.714], [0.615, 4.621, 2.473], [10.757, 5.683, 6.477], [6.387, 9.778, 0.511], [7.0, 10.953, 3.131], [8.39, 1.866, 8.541], [0.302, 9.065, 3.767], [1.767, 2.097, 5.434], [3.714, 0.107, 0.904], [2.447, 8.251, 9.921], [10.071, 2.83, 6.162], [6.786, 6.708, 7.445], [3.582, 2.289, 10.071], [2.081, 9.03, 1.422], [3.231, 8.625, 4.182], [0.103, 4.074, 10.753]]}}, "structure_relaxed_by_dft": {"cubic_cell_side_angstrom": 11.266, "positions_angstrom": {"B": [[9.181, 7.957, 6.894], [0.856, 1.699, 9.775], [5.293, 4.465, 2.825], [2.937, 3.691, 3.372], [10.157, 2.601, 3.5], [7.208, 4.321, 8.861], [8.466, 0.215, 10.887], [10.871, 6.619, 3.802], [0.513, 10.985, 5.45], [10.584, 9.913, 7.398], [0.672, 10.369, 9.273], [7.319, 4.604, 1.217], [4.801, 0.991, 3.179], [4.935, 4.704, 10.163], [8.876, 4.804, 0.273], [9.254, 0.763, 2.083]], "O": [[1.999, 7.954, 0.181], [0.649, 9.142, 2.177], [8.587, 4.02, 1.423], [4.982, 10.592, 0.377], [2.118, 7.034, 8.882], [9.412, 2.458, 4.662], [3.244, 4.718, 8.05], [9.445, 1.873, 7.314], [6.085, 0.959, 2.658], [5.554, 5.456, 3.73], [9.956, 4.889, 10.768], [0.711, 4.118, 0.957], [4.828, 6.017, 10.549], [11.163, 2.565, 10.244], [1.109, 4.852, 9.739], [7.865, 7.654, 6.767], [10.425, 7.913, 3.931], [6.483, 10.568, 4.657], [2.391, 10.45, 0.759], [5.177, 3.011, 7.048], [10.142, 1.723, 2.466], [8.536, 0.099, 3.045], [4.592, 1.545, 9.093], [10.825, 9.742, 8.724], [10.113, 6.978, 7.122], [7.476, 10.537, 10.902], [3.94, 3.82, 10.48], [0.552, 0.388, 9.672], [7.478, 5.301, 7.958], [4.007, 9.794, 4.939], [9.822, 4.358, 6.575], [3.469, 1.502, 0.173], [0.924, 5.403, 7.177], [3.223, 8.681, 2.538], [6.73, 9.71, 2.111], [0.347, 2.567, 5.959], [8.795, 0.844, 9.715], [5.72, 6.325, 6.265], [1.619, 0.478, 5.18], [1.809, 9.642, 9.416], [0.168, 10.785, 6.749], [4.051, 8.437, 9.855], [2.766, 2.518, 6.595], [4.631, 1.119, 4.535], [1.633, 8.634, 4.58], [9.576, 9.255, 6.771], [8.149, 3.35, 9.1], [3.804, 4.723, 5.516], [6.111, 7.406, 8.681], [11.077, 5.873, 4.906], [2.075, 2.214, 9.405], [2.177, 4.759, 2.97], [3.746, 0.541, 2.472], [4.977, 0.187, 6.85], [11.024, 3.647, 3.403], [11.207, 6.106, 2.576], [7.635, 5.453, 0.13], [9.167, 0.543, 0.743], [6.98, 1.332, 7.906], [11.066, 10.443, 4.406], [6.213, 8.252, 11.227], [2.333, 2.675, 4.038], [6.141, 4.314, 1.762], [4.249, 3.588, 2.952], [3.839, 7.216, 4.657], [6.012, 4.203, 9.502]], "Si": [[4.745, 5.962, 5.049], [5.028, 11.003, 5.304], [5.34, 7.495, 10.092], [1.86, 5.495, 8.48], [3.753, 3.764, 6.82], [5.408, 1.513, 7.704], [0.631, 4.625, 2.475], [10.77, 5.664, 6.472], [6.362, 9.764, 0.524], [6.994, 10.94, 3.149], [8.37, 1.844, 8.536], [0.281, 9.061, 3.749], [1.774, 2.065, 5.415], [3.691, 0.115, 0.912], [2.458, 8.246, 9.894], [10.035, 2.811, 6.134], [6.785, 6.663, 7.427], [3.548, 2.299, 10.063], [2.07, 9.013, 1.415], [3.211, 8.611, 4.177], [0.117, 4.094, 10.735]]}}, "run_times": ["melt and quench on the learned potential PET-MAD-S 1.6, 4 runs (103 atoms): 3,128 to 8,775 s each on 4 vCPUs (AMD EPYC, Intel Xeon).", "r²SCAN+rVV10 relaxation in VASP, 6 runs (103 atoms): 243 to 1,478 s each on 16 vCPUs (AMD EPYC, Intel Xeon).", "r²SCAN response to a field in VASP, 4 runs (103 atoms): 1,068 to 1,811 s each on 16 vCPUs (AMD EPYC).", "r²SCAN response to a field in VASP (again, by damped steps, as the Born charges had missed their sum rule), 4 runs (103 atoms): 1,287 to 3,135 s each on 16 vCPUs (AMD EPYC, Intel Xeon).", "r²SCAN+rVV10 force constants in VASP, 4 runs (103 atoms): 447 to 505 s each on 16 vCPUs (AMD EPYC, Intel Xeon).", "r²SCAN+rVV10 elastic constants in VASP, 6 runs (103 atoms): 625 to 2,068 s each on 16 vCPUs (AMD EPYC).", "HSE06 levels in VASP, 4 runs (103 atoms): 98 to 170 s each on 16 vCPUs (AMD EPYC, Intel Xeon).", "r²SCAN optical spectrum in VASP, 4 runs (103 atoms): 401 to 750 s each on 16 vCPUs (AMD EPYC, Intel Xeon).", "melt and quench on the learned potential PET-MAD-S 1.6 (with VASP's single points, to correct its pressure), 2 runs (103 atoms): 4,504 to 7,052 s each on 4 vCPUs (AMD EPYC)."]}